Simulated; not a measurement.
{"formula": "V6CrSi", "space_group": "Amm2", "property": "orbital make-up of the electronic states", "method": {"name": "r²SCAN, with Löwdin's projections of the states", "program": "our DFT code", "known_error": "In our tests on 61 crystals, our DFT code and VASP agreed within 0.05 eV on a centre and 1 point on a share nine times in ten, but another choice of orbitals often changes a share by 10 to 60% of itself, and typically moves a centre by 0.1 eV, or by 0.3 for an early metal's d and 0.7 for a metal's p."}, "notes": ["Our DFT code projects the states on free atoms' orbitals, made orthogonal by Löwdin's method, and our own script averages over energy, so counts and shares are approximate.", "A shell's centre is the mean energy of the middle 80% of its filled states, over all its element's atoms, and its marks are the means around their 10% and 90% points. Its count includes its share of the bonds, so a formally empty shell has one too.", "Energies are from the Fermi level, and states are counted down to −17 eV. A shell may have gaps between its marks, so its centre is a mean and needn't be a level. Weight in a distant band can pull a mark far out, and the centre too.", "Densities of states are of both spins, and are converged to about 5%, except beside narrow peaks and in dips. Those at the Fermi level are averaged over about 0.1 eV, so beside a steep edge they take in its tail.", "The rest of the states lies in shells that aren't named, such as most elements' outer s, or in no orbital, as between the atoms. Most metals' empty p shells aren't projected on, so their neighbours' counts and shares take in part of that weight.", "The remaining notes are on the crystal's structure and ground state.", "r²SCAN puts the magnetic metals Cr, Fe and Co too low in energy beside many of their compounds, so one that has been made can seem unstable, most of all where that element is among its competing phases."], "caution": "The crystal's structure or ground state is in some doubt; see the notes after the results.", "values": {"filled_shells": {"V 3d": {"electrons_per_atom": 4.0, "centre_eV": -1.46, "lower_mark_eV": -3.4, "upper_mark_eV": -0.3}, "Cr 3d": {"electrons_per_atom": 5.2, "centre_eV": -1.55, "lower_mark_eV": -3.2, "upper_mark_eV": -0.4}, "Si 3p": {"electrons_per_atom": 3.2, "centre_eV": -3.71, "lower_mark_eV": -5.3, "upper_mark_eV": -1.3}}, "states_at_the_fermi_level_per_eV_per_atom": 0.89, "mean_states_per_eV_per_atom_in_ranges_from_the_fermi_level": {"−1.5 to 0 eV": 1.53, "−0.3 to 0 eV": 1.35, "0 to 0.3 eV": 0.62, "0 to 1.5 eV": 0.72}, "shares_at_the_fermi_level_percent": {"V 3d": 71, "Cr 3d": 12, "Si 3p": 2, "the rest": 15}, "states_at_the_fermi_level_per_eV_per_atom_of_its_element": {"V 3d": 0.84, "Cr 3d": 0.83, "Si 3p": 0.17}}, "structure": {"cell": {"a": 4.16, "b": 5.871, "c": 8.35}, "sites": [["V", "2a", 0, 0, 0], ["V", "2b", 0.5, 0, 0.2591], ["V", "4d", 0, 0.2389, 0.2589], ["V", "4e", 0.5, 0.2445, 0.5095], ["Cr", "2a", 0, 0, 0.5193], ["Si", "2b", 0.5, 0, 0.7632]], "relaxed_in": "r²SCAN", "starting_structure": "a calculated one from the Alexandria database"}, "ground_state": {"method": "r²SCAN", "program": "our DFT code", "energy_above_hull_meV_per_atom": 63, "magnetic_order": "none"}, "notes_on_the_results": {"notes": ["Within 1.5 eV of the Fermi level the density of states, per eV and atom and averaged over about 0.1 eV, is highest (1.94) at −1.15 eV. It stays above half of that from −2.03 to −0.03 eV, which reaches beyond those 1.5 eV. Within 1.5 eV of the Fermi level it is lowest (0.44) at +0.40 eV.", "The remaining notes are on the crystal's structure and ground state.", "Another structure of this formula, one from Alexandria in space group Pm-3, lies 39 meV per atom below the crystal."]}, "run_times": {"this_property": ["Our DFT code, r²SCAN single point with density of states (8 atoms, 576 k-points, 3,136-point k-mesh for the density of states): 32 s on 16 vCPUs (AMD EPYC)."]}}